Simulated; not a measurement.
{"series": "Hf0.5Zr0.5O2 with 2n Y on cation sites and n anion vacancies, in a cell of 32 formula units, as a (001) film at 0% strain", "what_changes": "the number n", "about": "These values are gathered from the members' own records, and the series may have further members that aren't given here. A pair of members is compared in the methods that have both. The methods disagree on it if two put it in opposite orders, each by more than any stated margin, and it's otherwise too close to tell if one is within that margin. Signs are counted likewise. A percentage is null where the mean size is within the margin. Agreement between methods doesn't show that they're right.", "quantities": [{"quantity": "the monoclinic (P2₁/c) phase's energy over that of the polar phase in the film's named orientation, in meV per formula unit", "methods_and_checks": ["DFT, from structures that the learned potential PET-MAD proposed. Each semilocal functional has its own relaxations, and any other method is a single point on those of r²SCAN+rVV10. A film is a bulk cell, strained from its own composition's stress-free polar phase. This phase takes its lowest orientation on that plane in r²SCAN+rVV10, while the polar one that it's set against isn't turned. The other methods mostly keep that orientation, which needn't be their lowest. The nearest checks against measurements follow, for r²SCAN+rVV10. The tetragonal phase's energy over the monoclinic's at 0 K, against the heats of that change in hot HfO2 and ZrO2: 28% too high on 2 values (mark 30%); the change is 98% off. This missed our marks. Whether the dopants with which one lab found a high remanent polarisation (Y, La, Sr, Ba, Nd, Sm and Er) favour polar over monoclinic HfO2, at 6.25%, more than those with a low one (Al, Ga, In, Mg, Co and Ni): 42 of 42 pairs go the right way. This met our marks. The order within either group wasn't tested. Which way HfO2's phases move with more Y, Sr, Ba, Mg or Ce, against experiment: 5 of 6 go the right way. This met our marks. The wrong one is Mg's."], "members": [{"member": "n = 0 (Hf16Zr16O64)", "r²SCAN+rVV10": -34.3, "r²SCAN": -48.2, "PBEsol": -50.7, "LDA": -39.8, "HSE06": -55.8}, {"member": "n = 1 (Hf15Zr15Y2O63)", "r²SCAN+rVV10": -19.9, "r²SCAN": -35.0, "PBEsol": -37.2, "LDA": -24.8, "HSE06": -44.3}, {"member": "n = 2 (Hf14Zr14Y4O62)", "r²SCAN": -21.0, "PBEsol": -22.0, "LDA": -8.9, "HSE06": -29.2}]}, {"quantity": "the tetragonal (P4₂/nmc) phase's energy over that of the polar phase in the film's named orientation, in meV per formula unit", "methods_and_checks": ["DFT, from structures that the learned potential PET-MAD proposed. Each semilocal functional has its own relaxations, and any other method is a single point on those of r²SCAN+rVV10. A film is a bulk cell, strained from its own composition's stress-free polar phase. This phase takes its lowest orientation on that plane in r²SCAN+rVV10, while the polar one that it's set against isn't turned. The other methods mostly keep that orientation, which needn't be their lowest. The nearest checks against measurements follow, for r²SCAN+rVV10. The tetragonal phase's energy over the monoclinic's at 0 K, against the heats of that change in hot HfO2 and ZrO2: 28% too high on 2 values (mark 30%); the change is 98% off. This missed our marks. Whether the dopants with which one lab found a high remanent polarisation (Y, La, Sr, Ba, Nd, Sm and Er) favour polar over monoclinic HfO2, at 6.25%, more than those with a low one (Al, Ga, In, Mg, Co and Ni): 42 of 42 pairs go the right way. This met our marks. The order within either group wasn't tested. Which way HfO2's phases move with more Y, Sr, Ba, Mg or Ce, against experiment: 5 of 6 go the right way. This met our marks. The wrong one is Mg's."], "members": [{"member": "n = 0 (Hf16Zr16O64)", "r²SCAN+rVV10": 58.8, "r²SCAN": 60.0, "PBEsol": 56.3, "LDA": 49.5, "HSE06": 58.5}, {"member": "n = 1 (Hf15Zr15Y2O63)", "note": "Its own record lists a doubt. The cell that is listed as tetragonal is so only on average. It has distorted with the cell's own period, and only 46% of the Hf and Zr that could have eight bonds keep them. An undistorted tetragonal phase would lie higher.", "r²SCAN+rVV10": 28.2, "r²SCAN": 29.3, "PBEsol": 26.7, "LDA": 19.3, "HSE06": 28.5}, {"member": "n = 2 (Hf14Zr14Y4O62)", "note": "Its own record lists a doubt. The cell that is listed as tetragonal is so only on average. It has distorted with the cell's own period, and only 43% of the Hf and Zr that could have eight bonds keep them. An undistorted tetragonal phase would lie higher.", "r²SCAN": 10.6, "PBEsol": 5.1, "LDA": -5.5}]}, {"quantity": "the best-oriented polar phase's energy over that of the polar phase in the film's named orientation, in meV per formula unit", "methods_and_checks": ["DFT, from structures that the learned potential PET-MAD proposed. Each semilocal functional has its own relaxations, and any other method is a single point on those of r²SCAN+rVV10. A film is a bulk cell, strained from its own composition's stress-free polar phase. This phase takes its lowest orientation on that plane in r²SCAN+rVV10, while the polar one that it's set against isn't turned. The other methods mostly keep that orientation, which needn't be their lowest. The nearest checks against measurements follow, for r²SCAN+rVV10. The tetragonal phase's energy over the monoclinic's at 0 K, against the heats of that change in hot HfO2 and ZrO2: 28% too high on 2 values (mark 30%); the change is 98% off. This missed our marks. Whether the dopants with which one lab found a high remanent polarisation (Y, La, Sr, Ba, Nd, Sm and Er) favour polar over monoclinic HfO2, at 6.25%, more than those with a low one (Al, Ga, In, Mg, Co and Ni): 42 of 42 pairs go the right way. This met our marks. The order within either group wasn't tested. Which way HfO2's phases move with more Y, Sr, Ba, Mg or Ce, against experiment: 5 of 6 go the right way. This met our marks. The wrong one is Mg's."], "members": [{"member": "n = 0 (Hf16Zr16O64)", "r²SCAN+rVV10": 0.0, "r²SCAN": 0.0, "PBEsol": 0.0, "LDA": 0.0, "HSE06": 0.0}, {"member": "n = 1 (Hf15Zr15Y2O63)", "r²SCAN+rVV10": 0.0, "r²SCAN": 0.0, "PBEsol": 0.0, "LDA": 0.0, "HSE06": 0.0}, {"member": "n = 2 (Hf14Zr14Y4O62)", "r²SCAN+rVV10": 0.0, "r²SCAN": 0.0, "PBEsol": 0.0, "LDA": 0.0, "HSE06": 0.0}], "agreement": {"margin": 2.0, "all methods": {"on_each_member's_sign": {"agree": 0, "disagree": 0, "too_close_to_tell": 3}, "on_each_pair's_order": {"agree": 0, "disagree": 0, "too_close_to_tell": 3}}, "r²SCAN against r²SCAN+rVV10": {"on_each_member's_sign": {"agree": 0, "disagree": 0, "too_close_to_tell": 3}, "on_each_pair's_order": {"agree": 0, "disagree": 0, "too_close_to_tell": 3}, "mean_difference": 0.0, "mean_absolute_difference_as_percent_of_the_mean_size": null, "mean_absolute_difference_in_changes_between_members_as_percent_of_their_mean_size": null}, "PBEsol against r²SCAN+rVV10": {"on_each_member's_sign": {"agree": 0, "disagree": 0, "too_close_to_tell": 3}, "on_each_pair's_order": {"agree": 0, "disagree": 0, "too_close_to_tell": 3}, "mean_difference": 0.0, "mean_absolute_difference_as_percent_of_the_mean_size": null, "mean_absolute_difference_in_changes_between_members_as_percent_of_their_mean_size": null}, "LDA against r²SCAN+rVV10": {"on_each_member's_sign": {"agree": 0, "disagree": 0, "too_close_to_tell": 3}, "on_each_pair's_order": {"agree": 0, "disagree": 0, "too_close_to_tell": 3}, "mean_difference": 0.0, "mean_absolute_difference_as_percent_of_the_mean_size": null, "mean_absolute_difference_in_changes_between_members_as_percent_of_their_mean_size": null}, "HSE06 against r²SCAN+rVV10": {"on_each_member's_sign": {"agree": 0, "disagree": 0, "too_close_to_tell": 3}, "on_each_pair's_order": {"agree": 0, "disagree": 0, "too_close_to_tell": 3}, "mean_difference": 0.0, "mean_absolute_difference_as_percent_of_the_mean_size": null, "mean_absolute_difference_in_changes_between_members_as_percent_of_their_mean_size": null}}}, {"quantity": "the polar phase's gap, in eV", "methods_and_checks": ["DFT, from structures that the learned potential PET-MAD proposed. Each semilocal functional has its own relaxations, and any other method is a single point on those of r²SCAN+rVV10. A film is a bulk cell, strained from its own composition's stress-free polar phase. The gap counts a defect's level. The nearest checks against measurements follow. The HSE06 gap, against a film of Hf0.5Zr0.5O2: 6% too high on 1 value (mark 10%). This met our marks."], "members": [{"member": "n = 0 (Hf16Zr16O64)", "r²SCAN+rVV10": 4.58, "r²SCAN": 4.58, "PBEsol": 4.03, "LDA": 4.06, "HSE06": 5.72}, {"member": "n = 1 (Hf15Zr15Y2O63)", "r²SCAN+rVV10": 3.79, "r²SCAN": 3.87, "PBEsol": 3.4, "LDA": 3.36, "HSE06": 4.9}, {"member": "n = 2 (Hf14Zr14Y4O62)", "r²SCAN+rVV10": 4.19, "r²SCAN": 4.23, "PBEsol": 3.76, "LDA": 3.75, "HSE06": 5.33}], "agreement": {"margin": 0.03, "all methods": {"on_each_member's_sign": {"agree": 3, "disagree": 0}, "on_each_pair's_order": {"agree": 3, "disagree": 0}}, "r²SCAN against r²SCAN+rVV10": {"on_each_member's_sign": {"agree": 3, "disagree": 0}, "on_each_pair's_order": {"agree": 3, "disagree": 0}, "mean_difference": 0.04, "mean_absolute_difference_as_percent_of_the_mean_size": 1.0, "mean_absolute_difference_in_changes_between_members_as_percent_of_their_mean_size": 10.1}, "PBEsol against r²SCAN+rVV10": {"on_each_member's_sign": {"agree": 3, "disagree": 0}, "on_each_pair's_order": {"agree": 3, "disagree": 0}, "mean_difference": -0.457, "mean_absolute_difference_as_percent_of_the_mean_size": 10.9, "mean_absolute_difference_in_changes_between_members_as_percent_of_their_mean_size": 20.3}, "LDA against r²SCAN+rVV10": {"on_each_member's_sign": {"agree": 3, "disagree": 0}, "on_each_pair's_order": {"agree": 3, "disagree": 0}, "mean_difference": -0.463, "mean_absolute_difference_as_percent_of_the_mean_size": 11.1, "mean_absolute_difference_in_changes_between_members_as_percent_of_their_mean_size": 11.4}, "HSE06 against r²SCAN+rVV10": {"on_each_member's_sign": {"agree": 3, "disagree": 0}, "on_each_pair's_order": {"agree": 3, "disagree": 0}, "mean_difference": 1.13, "mean_absolute_difference_as_percent_of_the_mean_size": 27.0, "mean_absolute_difference_in_changes_between_members_as_percent_of_their_mean_size": 3.8}}}, {"quantity": "the barrier to uniform reversal by the tetragonal structure, in meV per formula unit", "methods_and_checks": ["DFT, from structures that the learned potential PET-MAD proposed. Each semilocal functional has its own relaxations, and any other method is a single point on those of r²SCAN+rVV10. A film is a bulk cell, strained from its own composition's stress-free polar phase. A barrier is its top over the starting state, so it leaves out the larger climb from any lower structure on the way. Barriers have no measured values. The nearest checks against measurements follow, for r²SCAN+rVV10. The steepest slope of a uniform reversal's energy against its polarisation, on the route where it's least, against the coercive fields along c of (111) HfO2 films with Ce, Y or Zr: 7.7 times as large on 5 values (mark 50%). This missed our marks. Films switch by nuclei and moving walls."], "members": [{"member": "n = 0 (Hf16Zr16O64)", "r²SCAN+rVV10": 64.5, "r²SCAN": 63.1, "PBEsol": 61.8, "LDA": 60.5, "HSE06": 61.9}, {"member": "n = 1 (Hf15Zr15Y2O63)", "note": "Its own record lists a doubt. In r²SCAN the band by the tetragonal structure settled on another way than in r²SCAN+rVV10, so its top (61.1 meV per formula unit) isn't counted as this route's barrier.", "r²SCAN+rVV10": 47.5, "PBEsol": 45.4, "LDA": 40.6, "HSE06": 45.8}, {"member": "n = 2 (Hf14Zr14Y4O62)", "note": "No value, as the reversed state relaxed to a structure nearer to the tetragonal phase."}], "agreement": {"margin": 2.0, "all methods": {"on_each_member's_sign": {"agree": 2, "disagree": 0}, "on_each_pair's_order": {"agree": 1, "disagree": 0}}, "PBEsol against r²SCAN+rVV10": {"on_each_member's_sign": {"agree": 2, "disagree": 0}, "on_each_pair's_order": {"agree": 1, "disagree": 0}, "mean_difference": -2.4, "mean_absolute_difference_as_percent_of_the_mean_size": 4.3, "mean_absolute_difference_in_changes_between_members_as_percent_of_their_mean_size": 3.5}, "LDA against r²SCAN+rVV10": {"on_each_member's_sign": {"agree": 2, "disagree": 0}, "on_each_pair's_order": {"agree": 1, "disagree": 0}, "mean_difference": -5.45, "mean_absolute_difference_as_percent_of_the_mean_size": 9.7, "mean_absolute_difference_in_changes_between_members_as_percent_of_their_mean_size": 17.1}, "HSE06 against r²SCAN+rVV10": {"on_each_member's_sign": {"agree": 2, "disagree": 0}, "on_each_pair's_order": {"agree": 1, "disagree": 0}, "mean_difference": -2.15, "mean_absolute_difference_as_percent_of_the_mean_size": 3.8, "mean_absolute_difference_in_changes_between_members_as_percent_of_their_mean_size": 5.3}}}, {"quantity": "the barrier to uniform reversal across the cation planes, in meV per formula unit", "methods_and_checks": ["DFT, from structures that the learned potential PET-MAD proposed. Each semilocal functional has its own relaxations, and any other method is a single point on those of r²SCAN+rVV10. A film is a bulk cell, strained from its own composition's stress-free polar phase. A barrier is its top over the starting state, so it leaves out the larger climb from any lower structure on the way. Barriers have no measured values. The nearest checks against measurements follow, for r²SCAN+rVV10. The steepest slope of a uniform reversal's energy against its polarisation, on the route where it's least, against the coercive fields along c of (111) HfO2 films with Ce, Y or Zr: 7.7 times as large on 5 values (mark 50%). This missed our marks. Films switch by nuclei and moving walls."], "members": [{"member": "n = 0 (Hf16Zr16O64)", "r²SCAN+rVV10": 150.5, "r²SCAN": 164.5, "PBEsol": 154.6, "LDA": 150.6, "HSE06": 183.8}, {"member": "n = 1 (Hf15Zr15Y2O63)", "r²SCAN+rVV10": 149.7, "r²SCAN": 161.3, "PBEsol": 151.8, "LDA": 149.6, "HSE06": 179.3}, {"member": "n = 2 (Hf14Zr14Y4O62)", "note": "Its own record lists a doubt. In LDA, the reversed state of the route across the cation planes relaxed to a structure nearer to the tetragonal phase.", "r²SCAN+rVV10": 169.2, "r²SCAN": 176.6, "PBEsol": 166.1, "HSE06": 192.5}], "agreement": {"margin": 2.0, "all methods": {"on_each_member's_sign": {"agree": 3, "disagree": 0}, "on_each_pair's_order": {"agree": 2, "disagree": 0, "too_close_to_tell": 1}}, "r²SCAN against r²SCAN+rVV10": {"on_each_member's_sign": {"agree": 3, "disagree": 0}, "on_each_pair's_order": {"agree": 2, "disagree": 0, "too_close_to_tell": 1}, "mean_difference": 11.0, "mean_absolute_difference_as_percent_of_the_mean_size": 7.0, "mean_absolute_difference_in_changes_between_members_as_percent_of_their_mean_size": 33.8}, "PBEsol against r²SCAN+rVV10": {"on_each_member's_sign": {"agree": 3, "disagree": 0}, "on_each_pair's_order": {"agree": 2, "disagree": 0, "too_close_to_tell": 1}, "mean_difference": 1.03, "mean_absolute_difference_as_percent_of_the_mean_size": 2.0, "mean_absolute_difference_in_changes_between_members_as_percent_of_their_mean_size": 36.9}, "HSE06 against r²SCAN+rVV10": {"on_each_member's_sign": {"agree": 3, "disagree": 0}, "on_each_pair's_order": {"agree": 2, "disagree": 0, "too_close_to_tell": 1}, "mean_difference": 28.7, "mean_absolute_difference_as_percent_of_the_mean_size": 18.4, "mean_absolute_difference_in_changes_between_members_as_percent_of_their_mean_size": 51.3}, "LDA against r²SCAN+rVV10": {"on_each_member's_sign": {"agree": 2, "disagree": 0}, "on_each_pair's_order": {"agree": 0, "disagree": 0, "too_close_to_tell": 1}, "mean_difference": 0.0, "mean_absolute_difference_as_percent_of_the_mean_size": 0.1, "mean_absolute_difference_in_changes_between_members_as_percent_of_their_mean_size": null}}}, {"quantity": "the barrier on the lowest free path found, in meV per formula unit", "methods_and_checks": ["DFT, from structures that the learned potential PET-MAD proposed. Each semilocal functional has its own relaxations, and any other method is a single point on those of r²SCAN+rVV10. A film is a bulk cell, strained from its own composition's stress-free polar phase. A barrier is its top over the starting state, so it leaves out the larger climb from any lower structure on the way. On a free path the rows of atoms needn't reverse in step, so its barrier depends on the cell's size. The main method is r²SCAN+rVV10. The other methods have only the saddle that is highest in the main one. Barriers have no measured values. The nearest checks against measurements follow, for r²SCAN+rVV10. The steepest slope of a uniform reversal's energy against its polarisation, on the route where it's least, against the coercive fields along c of (111) HfO2 films with Ce, Y or Zr: 7.7 times as large on 5 values (mark 50%). This missed our marks. Films switch by nuclei and moving walls."]}, {"quantity": "the polarisation that reverses by the tetragonal structure, in μC/cm²", "methods_and_checks": ["DFT, from structures that the learned potential PET-MAD proposed. Each semilocal functional has its own relaxations, and any other method is a single point on those of r²SCAN+rVV10. A film is a bulk cell, strained from its own composition's stress-free polar phase. The nearest checks against measurements follow, for r²SCAN+rVV10. The polarisation by the tetragonal route, against spontaneous ones inferred from Y-doped HfO2 films: 12% off on 3 values (mark 20%). This met our marks. That polarisation, against √3 times the remanent one of (111) HfO2 films with Ce, Y or Zr: 2.1 times as large on 5 values (mark 20%); the changes are 46% off; 2 of 2 go the right way. This missed our marks. A remanent value counts only the part of a film that is polar and switches."], "members": [{"member": "n = 0 (Hf16Zr16O64)", "r²SCAN+rVV10": 53.8, "r²SCAN": 52.0, "PBEsol": 54.5, "LDA": 56.6}, {"member": "n = 1 (Hf15Zr15Y2O63)", "r²SCAN+rVV10": 48.6, "r²SCAN": 46.9, "PBEsol": 49.3, "LDA": 51.1}, {"member": "n = 2 (Hf14Zr14Y4O62)", "note": "No value, as the reversed state relaxed to a structure nearer to the tetragonal phase."}], "agreement": {"margin": 0.3, "all methods": {"on_each_member's_sign": {"agree": 2, "disagree": 0}, "on_each_pair's_order": {"agree": 1, "disagree": 0}}, "r²SCAN against r²SCAN+rVV10": {"on_each_member's_sign": {"agree": 2, "disagree": 0}, "on_each_pair's_order": {"agree": 1, "disagree": 0}, "mean_difference": -1.75, "mean_absolute_difference_as_percent_of_the_mean_size": 3.4, "mean_absolute_difference_in_changes_between_members_as_percent_of_their_mean_size": 1.9}, "PBEsol against r²SCAN+rVV10": {"on_each_member's_sign": {"agree": 2, "disagree": 0}, "on_each_pair's_order": {"agree": 1, "disagree": 0}, "mean_difference": 0.7, "mean_absolute_difference_as_percent_of_the_mean_size": 1.4, "mean_absolute_difference_in_changes_between_members_as_percent_of_their_mean_size": 0.0}, "LDA against r²SCAN+rVV10": {"on_each_member's_sign": {"agree": 2, "disagree": 0}, "on_each_pair's_order": {"agree": 1, "disagree": 0}, "mean_difference": 2.65, "mean_absolute_difference_as_percent_of_the_mean_size": 5.2, "mean_absolute_difference_in_changes_between_members_as_percent_of_their_mean_size": 5.8}}}, {"quantity": "the polarisation that reverses across the cation planes, in μC/cm²", "methods_and_checks": ["DFT, from structures that the learned potential PET-MAD proposed. Each semilocal functional has its own relaxations, and any other method is a single point on those of r²SCAN+rVV10. A film is a bulk cell, strained from its own composition's stress-free polar phase. The nearest checks against measurements follow, for r²SCAN+rVV10. The polarisation by the tetragonal route, against spontaneous ones inferred from Y-doped HfO2 films: 12% off on 3 values (mark 20%). This met our marks. That polarisation, against √3 times the remanent one of (111) HfO2 films with Ce, Y or Zr: 2.1 times as large on 5 values (mark 20%); the changes are 46% off; 2 of 2 go the right way. This missed our marks. A remanent value counts only the part of a film that is polar and switches."], "members": [{"member": "n = 0 (Hf16Zr16O64)", "r²SCAN+rVV10": 67.3, "r²SCAN": 68.5, "PBEsol": 66.9, "LDA": 66.8}, {"member": "n = 1 (Hf15Zr15Y2O63)", "r²SCAN+rVV10": 66.7, "r²SCAN": 67.9, "PBEsol": 66.5, "LDA": 66.6}, {"member": "n = 2 (Hf14Zr14Y4O62)", "note": "Its own record lists a doubt. In LDA, the reversed state of the route across the cation planes relaxed to a structure nearer to the tetragonal phase.", "r²SCAN+rVV10": 70.4, "r²SCAN": 70.7, "PBEsol": 70.4}], "agreement": {"margin": 0.3, "all methods": {"on_each_member's_sign": {"agree": 3, "disagree": 0}, "on_each_pair's_order": {"agree": 2, "disagree": 0, "too_close_to_tell": 1}}, "r²SCAN against r²SCAN+rVV10": {"on_each_member's_sign": {"agree": 3, "disagree": 0}, "on_each_pair's_order": {"agree": 3, "disagree": 0}, "mean_difference": 0.9, "mean_absolute_difference_as_percent_of_the_mean_size": 1.3, "mean_absolute_difference_in_changes_between_members_as_percent_of_their_mean_size": 24.3}, "PBEsol against r²SCAN+rVV10": {"on_each_member's_sign": {"agree": 3, "disagree": 0}, "on_each_pair's_order": {"agree": 3, "disagree": 0}, "mean_difference": -0.2, "mean_absolute_difference_as_percent_of_the_mean_size": 0.3, "mean_absolute_difference_in_changes_between_members_as_percent_of_their_mean_size": 10.8}, "LDA against r²SCAN+rVV10": {"on_each_member's_sign": {"agree": 2, "disagree": 0}, "on_each_pair's_order": {"agree": 0, "disagree": 0, "too_close_to_tell": 1}, "mean_difference": -0.3, "mean_absolute_difference_as_percent_of_the_mean_size": 0.4, "mean_absolute_difference_in_changes_between_members_as_percent_of_their_mean_size": 66.7}}}]}